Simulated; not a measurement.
{"formula": "K3NaSe4", "space_group": "Immm", "property": "Bader charges", "method": {"name": "r²SCAN+rVV10, with Bader's analysis of the density", "program": "our DFT code", "known_error": "In our tests on over 100 crystals, our DFT code's and VASP's mean charges of an element differed by 0.01 e in the median, and by about 0.3 e at most, in perchlorates, where our DFT code's match a calculation with all the electrons."}, "notes": ["A Bader charge is not an oxidation state: in a salt it's usually smaller, and in an alloy it also counts how the atoms share the space.", "Our own script averages the atoms' charges, and gives any maximum of the density on a bond between two like atoms of a non-metal or metalloid to those atoms."], "caution": "The crystal's structure or ground state is in some doubt; see the notes after the results.", "values": {"mean_charges_e": {"K": 0.81, "Na": 0.83, "Se": -0.81}, "mean_basin_volumes_Å3": {"K": 22.9, "Na": 11.0, "Se": 42.6}}, "structure": {"cell": {"a": 4.853, "b": 5.939, "c": 17.832}, "sites": [["K", "2a", 0, 0, 0], ["K", "4j", 0.5, 0, 0.2966], ["Na", "2c", 0.5, 0.5, 0], ["Se", "8l", 0, 0.2982, 0.3758]], "relaxed_in": "r²SCAN+rVV10", "starting_structure": "a calculated one from the Alexandria database"}, "ground_state": {"method": "r²SCAN+rVV10", "program": "our DFT code", "energy_above_hull_meV_per_atom": 61, "magnetic_order": "none"}, "notes_on_the_results": {"notes": ["The basins leave out 3% of the cell, where the density is under 0.001 electrons per bohr³.", "The remaining notes are on the crystal's structure and ground state.", "At its size, the gap in r²SCAN+rVV10 is typically 20 to 40% too narrow, by our tests, and can be under half the real one."]}, "run_times": {"this_property": ["Our DFT code, r²SCAN+rVV10 single point with Bader charges (8 atoms, 200 k-points): 15 s on 4 vCPUs (AMD EPYC)."]}}